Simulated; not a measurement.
{"series": "A molecule breaks one of a surface atom's bonds (the etchant: H₂O; the surface: amorphous Si₃N₄ with 4.3 NH₂ and 4.3 NH per nm²; the site: 3; the bond: to *N (a back bond); the atom's end groups: (OH)₂; the atom's bonds to the solid: 2; the earlier steps: 1 × H₂O)", "what_changes": "the proton's relay", "about": "These values are gathered from the members' own records, and the series may have further members that aren't given here. A pair of members is compared in the methods that have both. The methods disagree on it if two put it in opposite orders, each by more than any stated margin, and it's otherwise too close to tell if one is within that margin. Signs are counted likewise. A percentage is null where the mean size is within the margin. Agreement between methods doesn't show that they're right.", "quantities": [{"quantity": "the barrier from the lowest earlier minimum on the surface to the saddle, in eV", "methods_and_checks": ["Plane-wave PAW DFT on slabs in VASP 6.6.1, with no zero-point terms. A learned potential proposed the structures, r²SCAN+rVV10 converged them, and any other method is a single point on those. Where 17 saddles from the same search were set against experiments, mostly for small molecules on silicon and metals, r²SCAN+rVV10's energy from the gas was off by 0.38 eV on average (70% of their mean size), and too low in 16. Against seven measured activation energies of eliminations from silanes, halodisilanes and germanes in the gas, r²SCAN+rVV10 with zero-point terms was off by 0.18 eV on average (8%), and missed our mark on the changes between like reactions (0.28 eV off, or about 100% of their mean size). On those molecules ωB97M-V (7%) and CCSD(T) (5%) met our marks. The highest step of one atom's removal didn't predict the measured activation energies of eight whole etches of Si and SiO₂, and missed our mark. Three of those, all by halogens or their atoms, had a stage for which no path to a stable product was found, and the other five were off by 0.8 eV on average (about 80%). These checks, and any counts of repeated searches, are from calculations in our DFT code, another code. The quickest 26 of 28 steps that were searched afresh in both codes had the same sort of outcome, though in one a search found only a part of the path. Their r²SCAN+rVV10 barriers and other energies differed by a mean 0.018 eV (under 2%), and by at most 0.05 eV but for two reaction energies (0.13 and 0.28 eV), whose searches probably found different products. The other 2 weren't compared. RPBE has no dispersion term, so can put a state that dispersion binds, as it does a large adsorbed molecule, far too high. The methods' agreement is therefore also counted without it."], "members": [{"member": "H₂O", "note": "Its own record lists a doubt.", "r²SCAN+rVV10": 1.88, "HSE06-D3(BJ)": 2.06, "rev-vdW-DF2": 1.78, "RPBE": 2.14}, {"member": "a group of the surface", "note": "No path was found."}, {"member": "none", "note": "Its own record lists a doubt.", "r²SCAN+rVV10": 1.8, "HSE06-D3(BJ)": 1.87, "rev-vdW-DF2": 1.69, "RPBE": 1.9}], "agreement": {"margin": 0.03, "all methods but RPBE": {"on_each_member's_sign": {"agree": 2, "disagree": 0}, "on_each_pair's_order": {"agree": 1, "disagree": 0}}, "all methods": {"on_each_member's_sign": {"agree": 2, "disagree": 0}, "on_each_pair's_order": {"agree": 1, "disagree": 0}}, "HSE06-D3(BJ) against r²SCAN+rVV10": {"on_each_member's_sign": {"agree": 2, "disagree": 0}, "on_each_pair's_order": {"agree": 1, "disagree": 0}, "mean_difference": 0.125, "mean_absolute_difference_as_percent_of_the_mean_size": 6.8, "mean_absolute_difference_in_changes_between_members_as_percent_of_their_mean_size": 137.5}, "rev-vdW-DF2 against r²SCAN+rVV10": {"on_each_member's_sign": {"agree": 2, "disagree": 0}, "on_each_pair's_order": {"agree": 1, "disagree": 0}, "mean_difference": -0.105, "mean_absolute_difference_as_percent_of_the_mean_size": 5.7, "mean_absolute_difference_in_changes_between_members_as_percent_of_their_mean_size": 12.5}, "RPBE against r²SCAN+rVV10": {"on_each_member's_sign": {"agree": 2, "disagree": 0}, "on_each_pair's_order": {"agree": 1, "disagree": 0}, "mean_difference": 0.18, "mean_absolute_difference_as_percent_of_the_mean_size": 9.8, "mean_absolute_difference_in_changes_between_members_as_percent_of_their_mean_size": 200.0}}}, {"quantity": "the largest rise on the whole way from the reactants to the products, any desorption included, in eV", "methods_and_checks": ["Plane-wave PAW DFT on slabs in VASP 6.6.1, with no zero-point terms. A learned potential proposed the structures, r²SCAN+rVV10 converged them, and any other method is a single point on those. Where 17 saddles from the same search were set against experiments, mostly for small molecules on silicon and metals, r²SCAN+rVV10's energy from the gas was off by 0.38 eV on average (70% of their mean size), and too low in 16. Against seven measured activation energies of eliminations from silanes, halodisilanes and germanes in the gas, r²SCAN+rVV10 with zero-point terms was off by 0.18 eV on average (8%), and missed our mark on the changes between like reactions (0.28 eV off, or about 100% of their mean size). On those molecules ωB97M-V (7%) and CCSD(T) (5%) met our marks. The highest step of one atom's removal didn't predict the measured activation energies of eight whole etches of Si and SiO₂, and missed our mark. Three of those, all by halogens or their atoms, had a stage for which no path to a stable product was found, and the other five were off by 0.8 eV on average (about 80%). These checks, and any counts of repeated searches, are from calculations in our DFT code, another code. The quickest 26 of 28 steps that were searched afresh in both codes had the same sort of outcome, though in one a search found only a part of the path. Their r²SCAN+rVV10 barriers and other energies differed by a mean 0.018 eV (under 2%), and by at most 0.05 eV but for two reaction energies (0.13 and 0.28 eV), whose searches probably found different products. The other 2 weren't compared. RPBE has no dispersion term, so can put a state that dispersion binds, as it does a large adsorbed molecule, far too high. The methods' agreement is therefore also counted without it."], "members": [{"member": "H₂O", "note": "Its own record lists a doubt.", "r²SCAN+rVV10": 1.88, "HSE06-D3(BJ)": 2.06, "rev-vdW-DF2": 1.78, "RPBE": 2.14}, {"member": "a group of the surface", "note": "No path was found."}, {"member": "none", "note": "Its own record lists a doubt.", "r²SCAN+rVV10": 1.8, "HSE06-D3(BJ)": 1.87, "rev-vdW-DF2": 1.69, "RPBE": 1.9}], "agreement": {"margin": 0.03, "all methods but RPBE": {"on_each_member's_sign": {"agree": 2, "disagree": 0}, "on_each_pair's_order": {"agree": 1, "disagree": 0}}, "all methods": {"on_each_member's_sign": {"agree": 2, "disagree": 0}, "on_each_pair's_order": {"agree": 1, "disagree": 0}}, "HSE06-D3(BJ) against r²SCAN+rVV10": {"on_each_member's_sign": {"agree": 2, "disagree": 0}, "on_each_pair's_order": {"agree": 1, "disagree": 0}, "mean_difference": 0.125, "mean_absolute_difference_as_percent_of_the_mean_size": 6.8, "mean_absolute_difference_in_changes_between_members_as_percent_of_their_mean_size": 137.5}, "rev-vdW-DF2 against r²SCAN+rVV10": {"on_each_member's_sign": {"agree": 2, "disagree": 0}, "on_each_pair's_order": {"agree": 1, "disagree": 0}, "mean_difference": -0.105, "mean_absolute_difference_as_percent_of_the_mean_size": 5.7, "mean_absolute_difference_in_changes_between_members_as_percent_of_their_mean_size": 12.5}, "RPBE against r²SCAN+rVV10": {"on_each_member's_sign": {"agree": 2, "disagree": 0}, "on_each_pair's_order": {"agree": 1, "disagree": 0}, "mean_difference": 0.18, "mean_absolute_difference_as_percent_of_the_mean_size": 9.8, "mean_absolute_difference_in_changes_between_members_as_percent_of_their_mean_size": 200.0}}}, {"quantity": "the saddle's energy from the gas, in eV", "methods_and_checks": ["Plane-wave PAW DFT on slabs in VASP 6.6.1, with no zero-point terms. A learned potential proposed the structures, r²SCAN+rVV10 converged them, and any other method is a single point on those. Where 17 saddles from the same search were set against experiments, mostly for small molecules on silicon and metals, r²SCAN+rVV10's energy from the gas was off by 0.38 eV on average (70% of their mean size), and too low in 16. Against seven measured activation energies of eliminations from silanes, halodisilanes and germanes in the gas, r²SCAN+rVV10 with zero-point terms was off by 0.18 eV on average (8%), and missed our mark on the changes between like reactions (0.28 eV off, or about 100% of their mean size). On those molecules ωB97M-V (7%) and CCSD(T) (5%) met our marks. The highest step of one atom's removal didn't predict the measured activation energies of eight whole etches of Si and SiO₂, and missed our mark. Three of those, all by halogens or their atoms, had a stage for which no path to a stable product was found, and the other five were off by 0.8 eV on average (about 80%). These checks, and any counts of repeated searches, are from calculations in our DFT code, another code. The quickest 26 of 28 steps that were searched afresh in both codes had the same sort of outcome, though in one a search found only a part of the path. Their r²SCAN+rVV10 barriers and other energies differed by a mean 0.018 eV (under 2%), and by at most 0.05 eV but for two reaction energies (0.13 and 0.28 eV), whose searches probably found different products. The other 2 weren't compared. RPBE has no dispersion term, so can put a state that dispersion binds, as it does a large adsorbed molecule, far too high. The methods' agreement is therefore also counted without it."], "members": [{"member": "H₂O", "note": "Its own record lists a doubt.", "r²SCAN+rVV10": 0.58, "HSE06-D3(BJ)": 0.82, "rev-vdW-DF2": 0.6, "RPBE": 1.74}, {"member": "a group of the surface", "note": "No path was found."}, {"member": "none", "note": "Its own record lists a doubt.", "r²SCAN+rVV10": 1.19, "HSE06-D3(BJ)": 1.3, "rev-vdW-DF2": 1.15, "RPBE": 1.76}], "agreement": {"margin": 0.03, "all methods but RPBE": {"on_each_member's_sign": {"agree": 2, "disagree": 0}, "on_each_pair's_order": {"agree": 1, "disagree": 0}}, "all methods": {"on_each_member's_sign": {"agree": 2, "disagree": 0}, "on_each_pair's_order": {"agree": 0, "disagree": 0, "too_close_to_tell": 1}}, "HSE06-D3(BJ) against r²SCAN+rVV10": {"on_each_member's_sign": {"agree": 2, "disagree": 0}, "on_each_pair's_order": {"agree": 1, "disagree": 0}, "mean_difference": 0.175, "mean_absolute_difference_as_percent_of_the_mean_size": 19.8, "mean_absolute_difference_in_changes_between_members_as_percent_of_their_mean_size": 21.3}, "rev-vdW-DF2 against r²SCAN+rVV10": {"on_each_member's_sign": {"agree": 2, "disagree": 0}, "on_each_pair's_order": {"agree": 1, "disagree": 0}, "mean_difference": -0.01, "mean_absolute_difference_as_percent_of_the_mean_size": 3.4, "mean_absolute_difference_in_changes_between_members_as_percent_of_their_mean_size": 9.8}, "RPBE against r²SCAN+rVV10": {"on_each_member's_sign": {"agree": 2, "disagree": 0}, "on_each_pair's_order": {"agree": 0, "disagree": 0, "too_close_to_tell": 1}, "mean_difference": 0.865, "mean_absolute_difference_as_percent_of_the_mean_size": 97.7, "mean_absolute_difference_in_changes_between_members_as_percent_of_their_mean_size": 96.7}}}, {"quantity": "the adsorption energy, in eV", "methods_and_checks": ["Plane-wave PAW DFT on slabs in VASP 6.6.1, with no zero-point terms. A learned potential proposed the structures, r²SCAN+rVV10 converged them, and any other method is a single point on those. Where 17 saddles from the same search were set against experiments, mostly for small molecules on silicon and metals, r²SCAN+rVV10's energy from the gas was off by 0.38 eV on average (70% of their mean size), and too low in 16. Against seven measured activation energies of eliminations from silanes, halodisilanes and germanes in the gas, r²SCAN+rVV10 with zero-point terms was off by 0.18 eV on average (8%), and missed our mark on the changes between like reactions (0.28 eV off, or about 100% of their mean size). On those molecules ωB97M-V (7%) and CCSD(T) (5%) met our marks. The highest step of one atom's removal didn't predict the measured activation energies of eight whole etches of Si and SiO₂, and missed our mark. Three of those, all by halogens or their atoms, had a stage for which no path to a stable product was found, and the other five were off by 0.8 eV on average (about 80%). These checks, and any counts of repeated searches, are from calculations in our DFT code, another code. The quickest 26 of 28 steps that were searched afresh in both codes had the same sort of outcome, though in one a search found only a part of the path. Their r²SCAN+rVV10 barriers and other energies differed by a mean 0.018 eV (under 2%), and by at most 0.05 eV but for two reaction energies (0.13 and 0.28 eV), whose searches probably found different products. The other 2 weren't compared. RPBE has no dispersion term, so can put a state that dispersion binds, as it does a large adsorbed molecule, far too high. The methods' agreement is therefore also counted without it."], "members": [{"member": "H₂O", "note": "Its own record lists a doubt.", "r²SCAN+rVV10": -1.3, "HSE06-D3(BJ)": -1.23, "rev-vdW-DF2": -1.18, "RPBE": -0.4}, {"member": "a group of the surface", "note": "Its own record lists a doubt.", "r²SCAN+rVV10": -0.62, "HSE06-D3(BJ)": -0.57, "rev-vdW-DF2": -0.54, "RPBE": -0.14}, {"member": "none", "note": "Its own record lists a doubt.", "r²SCAN+rVV10": -0.61, "HSE06-D3(BJ)": -0.57, "rev-vdW-DF2": -0.54, "RPBE": -0.15}], "agreement": {"margin": 0.03, "all methods but RPBE": {"on_each_member's_sign": {"agree": 3, "disagree": 0}, "on_each_pair's_order": {"agree": 2, "disagree": 0, "too_close_to_tell": 1}}, "all methods": {"on_each_member's_sign": {"agree": 3, "disagree": 0}, "on_each_pair's_order": {"agree": 2, "disagree": 0, "too_close_to_tell": 1}}, "HSE06-D3(BJ) against r²SCAN+rVV10": {"on_each_member's_sign": {"agree": 3, "disagree": 0}, "on_each_pair's_order": {"agree": 2, "disagree": 0, "too_close_to_tell": 1}, "mean_difference": 0.0533, "mean_absolute_difference_as_percent_of_the_mean_size": 6.3, "mean_absolute_difference_in_changes_between_members_as_percent_of_their_mean_size": 4.3}, "rev-vdW-DF2 against r²SCAN+rVV10": {"on_each_member's_sign": {"agree": 3, "disagree": 0}, "on_each_pair's_order": {"agree": 2, "disagree": 0, "too_close_to_tell": 1}, "mean_difference": 0.09, "mean_absolute_difference_as_percent_of_the_mean_size": 10.7, "mean_absolute_difference_in_changes_between_members_as_percent_of_their_mean_size": 7.2}, "RPBE against r²SCAN+rVV10": {"on_each_member's_sign": {"agree": 3, "disagree": 0}, "on_each_pair's_order": {"agree": 2, "disagree": 0, "too_close_to_tell": 1}, "mean_difference": 0.613, "mean_absolute_difference_as_percent_of_the_mean_size": 72.7, "mean_absolute_difference_in_changes_between_members_as_percent_of_their_mean_size": 63.8}}}, {"quantity": "the reaction energy, in eV", "methods_and_checks": ["Plane-wave PAW DFT on slabs in VASP 6.6.1, with no zero-point terms. A learned potential proposed the structures, r²SCAN+rVV10 converged them, and any other method is a single point on those. Where 17 saddles from the same search were set against experiments, mostly for small molecules on silicon and metals, r²SCAN+rVV10's energy from the gas was off by 0.38 eV on average (70% of their mean size), and too low in 16. Against seven measured activation energies of eliminations from silanes, halodisilanes and germanes in the gas, r²SCAN+rVV10 with zero-point terms was off by 0.18 eV on average (8%), and missed our mark on the changes between like reactions (0.28 eV off, or about 100% of their mean size). On those molecules ωB97M-V (7%) and CCSD(T) (5%) met our marks. The highest step of one atom's removal didn't predict the measured activation energies of eight whole etches of Si and SiO₂, and missed our mark. Three of those, all by halogens or their atoms, had a stage for which no path to a stable product was found, and the other five were off by 0.8 eV on average (about 80%). These checks, and any counts of repeated searches, are from calculations in our DFT code, another code. The quickest 26 of 28 steps that were searched afresh in both codes had the same sort of outcome, though in one a search found only a part of the path. Their r²SCAN+rVV10 barriers and other energies differed by a mean 0.018 eV (under 2%), and by at most 0.05 eV but for two reaction energies (0.13 and 0.28 eV), whose searches probably found different products. The other 2 weren't compared. RPBE has no dispersion term, so can put a state that dispersion binds, as it does a large adsorbed molecule, far too high. The methods' agreement is therefore also counted without it. A relay comes back unchanged, so it can't change this energy. Any differences here only show which forms of the surface and the product each case's search found."], "members": [{"member": "H₂O", "note": "Its own record lists a doubt. It's to the lowest product found, which is at another bond or site than the path. The path's own is +0.40 eV in r²SCAN+rVV10.", "r²SCAN+rVV10": -1.3, "HSE06-D3(BJ)": -1.15, "rev-vdW-DF2": -1.15, "RPBE": -0.86}, {"member": "a group of the surface", "note": "Its own record lists a doubt. It's to the lowest product found. The first search's product gives -0.05 eV in r²SCAN+rVV10. ", "r²SCAN+rVV10": -1.3, "HSE06-D3(BJ)": -1.15, "rev-vdW-DF2": -1.15, "RPBE": -0.86}, {"member": "none", "note": "Its own record lists a doubt. It's to the lowest product found, which is at another bond or site than the path. The path's own is +0.05 eV in r²SCAN+rVV10.", "r²SCAN+rVV10": -1.3, "HSE06-D3(BJ)": -1.15, "rev-vdW-DF2": -1.15, "RPBE": -0.86}], "agreement": {"margin": 0.03, "all methods but RPBE": {"on_each_member's_sign": {"agree": 3, "disagree": 0}, "on_each_pair's_order": {"agree": 0, "disagree": 0, "too_close_to_tell": 3}}, "all methods": {"on_each_member's_sign": {"agree": 3, "disagree": 0}, "on_each_pair's_order": {"agree": 0, "disagree": 0, "too_close_to_tell": 3}}, "HSE06-D3(BJ) against r²SCAN+rVV10": {"on_each_member's_sign": {"agree": 3, "disagree": 0}, "on_each_pair's_order": {"agree": 0, "disagree": 0, "too_close_to_tell": 3}, "mean_difference": 0.15, "mean_absolute_difference_as_percent_of_the_mean_size": 11.5, "mean_absolute_difference_in_changes_between_members_as_percent_of_their_mean_size": null}, "rev-vdW-DF2 against r²SCAN+rVV10": {"on_each_member's_sign": {"agree": 3, "disagree": 0}, "on_each_pair's_order": {"agree": 0, "disagree": 0, "too_close_to_tell": 3}, "mean_difference": 0.15, "mean_absolute_difference_as_percent_of_the_mean_size": 11.5, "mean_absolute_difference_in_changes_between_members_as_percent_of_their_mean_size": null}, "RPBE against r²SCAN+rVV10": {"on_each_member's_sign": {"agree": 3, "disagree": 0}, "on_each_pair's_order": {"agree": 0, "disagree": 0, "too_close_to_tell": 3}, "mean_difference": 0.44, "mean_absolute_difference_as_percent_of_the_mean_size": 33.8, "mean_absolute_difference_in_changes_between_members_as_percent_of_their_mean_size": null}}}]}